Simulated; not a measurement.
{"formula": "Mg2GaSbN4", "space_group": "Pmn2_1", "property": "point defect", "of": {"defect": "C on N's site", "site": ["N", "4b", 0.2482, 0.1757, 0.6063]}, "method": {"name": "HSE06 supercell at one k-point, with the atoms held where r²SCAN left them after a search in PBEsol, and corrected for its size", "program": "VASP 6.6.1, with our DFT code for the band gap and the permittivities, and pydefect 0.10.1 for the correction"}, "notes": ["The remaining notes are on the crystal's structure and ground state.", "The gap in r²SCAN is typically 20 to 30% too narrow, by our tests."], "caution": "Some of these results are doubtful; see the notes after them.", "values": {"host_band_gap_eV": 2.64, "stable_charges": null, "transition_levels": [{"charges": "+2/0", "above_valence_band_eV": null, "below_conduction_band_eV": null}, {"charges": "0/-1", "above_valence_band_eV": 1.73, "below_conduction_band_eV": 0.91}]}, "structure": {"cell": {"a": 6.55, "b": 5.872, "c": 5.34}, "sites": [["Mg", "4b", 0.2497, 0.1658, 0], ["Ga", "2a", 0, 0.3377, 0.4949], ["Sb", "2a", 0, 0.6579, 0.9945], ["N", "2a", 0, 0.3436, 0.1298], ["N", "2a", 0, 0.6499, 0.6212], ["N", "4b", 0.2482, 0.1757, 0.6063]], "relaxed_in": "r²SCAN", "starting_structure": "a calculated one from the Alexandria database"}, "ground_state": {"method": "r²SCAN", "program": "our DFT code", "energy_above_hull_meV_per_atom": 0, "magnetic_order": "none"}, "notes_on_the_results": {"notes": ["Charges from +3 to −1 were calculated, in a supercell of 64 atoms whose images lie 10.3 Å apart. There, at one mean-value k-point, away from Γ, VASP relaxed 18 defect structures with PBEsol, and then, with r²SCAN, the best at each charge that the defect held. A relaxation stops, often at its first step in the second functional, once it is predicted to gain under 4 meV more in the first or 8 meV in the second, and that gain is counted. One that runs out of steps may have up to 50 meV left. The size correction (after Kumagai and Oba) uses a static permittivity of 7.9 to 9.8 by axis. Of three sites it is on the one that is lowest at a charge of −1, by 0.19 and 0.23 eV in PBEsol. Its other charges were started only there, and on another site its levels may differ.", "VASP then ran HSE06 on five of the defect's structures and on the perfect cell, with the atoms held. Those are the states that were stable in r²SCAN or might become so, and the hybrid hasn't tested any other charge. The valence-band top is the perfect cell's highest level, moved by r²SCAN's step from its k-point to the true top, and the gap of 2.6 eV is HSE06's by our DFT code. These values leave out spin–orbit coupling, which hardly changes the ground state's gap.", "The study in r²SCAN has these doubts. The closed shell at a charge of +1 came out unstable beside a stable open one, from whose structure it wasn't started. So a lower form or spin of it may have been missed, and its energy and levels aren't settled. The hybrid ran only on its structures, so a level beside a charge of +1 isn't settled here either.", "As the Fermi level rises through the gap, the defect's charge seems to go from +2 to 0, then −1. (+2/0) isn't settled, and came out 0.59 eV above the valence-band top and 2.05 eV below the conduction-band bottom. It takes more than one electron at once (negative U), and there the charge +1 lies 0.50 eV higher. (0/−1) lies 1.73 eV above the valence-band top and 0.91 eV below the conduction-band bottom.", "Counting from the valence-band top, the study from r²SCAN's energies, in the same gap, has (+2/0) at 0.55 eV; (0/−1) at 1.81 eV. Not all of that study's levels are settled.", "At a charge of −1, it has 1 Ga at 1.95 Å, 1 Sb at 2.02 Å and 2 Mg at 2.09 to 2.13 Å, where N had 1 Ga at 1.98 Å, 1 Sb at 2.01 Å and 2 Mg at 2.09 Å. At a charge of 0, with one unpaired electron and 63% of the atoms' spin on one C, it has 1 Ga at 1.99 Å, 1 Sb at 2.07 Å and 2 Mg at 2.15 to 2.23 Å, where N had 1 Ga at 1.98 Å, 1 Sb at 2.01 Å and 2 Mg at 2.09 Å. At a charge of +2, with one unpaired electron and 39% of the atoms' spin on one C, it has 1 N at 1.23 Å and 1 Ga at 1.98 Å, where N had 1 Ga at 1.98 Å, 1 Sb at 2.01 Å and 2 Mg at 2.09 Å (of which 2 Mg are now 2.94 to 4.48 Å away and 1 Sb is now 3.20 Å away), and lies 2.2 Å off the site, and one Ga atom has moved 0.7 Å off its site.", "At a charge of +2 it has moved so far that it is really an interstitial beside a vacancy. Only the nearest neighbours are listed, so longer bonds may be left out.", "HSE06 often makes so wide a gap too narrow, by a few tenths of an eV or, in the widest, by over 2 eV, so levels may lie further from one edge or both than is given, and one just inside the true gap may be missed."], "on_the_method": {"known_error": "Only two deep acceptors' levels were checked, which were 0.06 and 0.13 eV deeper than measured."}}, "run_times": {"this_property": ["Our DFT code, r²SCAN single point (16 atoms, 48 k-points): 5 s on 4 vCPUs (AMD EPYC 9R45).", "Our DFT code, HSE06 single point with band energies (16 atoms, 54 k-points, bands at 2 k-points): 60 s on 16 vCPUs (AMD EPYC).", "Our DFT code, r²SCAN single point with band energies (16 atoms, 108 k-points, bands at 4 k-points): 16 s on 4 vCPUs (AMD EPYC).", "Our DFT code, r²SCAN DFPT Γ-point phonons, permittivity and Born charges with their ground state (16 atoms, 72 k-points, 336-point k-mesh for the density and further k-points of its own for the field's response): 1.8 min on 16 vCPUs (AMD EPYC).", "pydefect, finite-size charge corrections, 23 runs: 2 to 4 s each on 4 vCPUs (Intel Xeon), summing to 50 s.", "Its runs, timed or not, include those on the perfect crystal, and the semilocal search for the defect's structures."]}}